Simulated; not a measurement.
{"formula": "ScInSe2", "space_group": "R-3m", "property": "spin–orbit splittings at the band edges", "method": {"name": "r²SCAN with spin–orbit coupling", "program": "dft", "known_error": "In our tests on 11 semiconductors with no atom heavier than tellurium, r²SCAN's split-off energies were typically 5% under the measured ones (in Carrier and Wei, arXiv:cond-mat/0403409), while its gaps are usually too narrow, and its spin splittings have had only one test against measurement (Sakano et al., arXiv:1205.3005)."}, "notes": ["The bands, and so the gap, were made self-consistent with spin–orbit coupling, with no atom moved.", "The crystal has an inversion, which with time reversal keeps every level twofold, so no band's spins are split.", "Coordinates of k are in the reciprocal axes of the conventional cell."], "caution": "The crystal's structure or ground state is in some doubt; see the notes after the results.", "values": {"r²SCAN_gap_without_the_coupling_eV": 0.26, "r²SCAN_gap_with_the_coupling_eV": 0.24, "valence_top_at": "zone-boundary point k = (0, 0, 1.5)", "conduction_bottom_at": "zone-boundary point k = (0.5, 0, 0.5)", "valence_spin_splitting_meV": 0, "valence_spin_splitting_coefficient_α_eV_Å": 0, "conduction_spin_splitting_meV": 0, "conduction_spin_splitting_coefficient_α_eV_Å": 0}, "structure": {"cell": {"a": 3.896, "c": 22.827}, "sites": [["Sc", "3a", 0, 0, 0], ["In", "3b", 0, 0, 0.5], ["Se", "6c", 0, 0, 0.2665]], "relaxed_in": "r²SCAN+rVV10", "starting_structure": "a calculated one, made by putting other elements into a structure from the Materials Project or the Crystallography Open Database and relaxing it with the learned potential PET-OMat"}, "ground_state": {"method": "r²SCAN+rVV10", "program": "dft", "energy_above_hull_meV_per_atom": 36, "magnetic_order": "none"}, "notes_on_the_results": {"notes": ["Without the coupling, neither edge is a threefold level that lies clear of the other bands, so no split-off energy is given.", "The remaining notes are on the crystal's structure and ground state.", "In r²SCAN+rVV10, a gap as narrow as this crystal's is often half the real one, or less."]}, "run_times": {"this_property": ["r²SCAN single point, 2 runs (4 atoms): 4 s (400 k-points) and 6 s (100 k-points) on 4 vCPUs.", "r²SCAN single point with band energies, 2 runs (4 atoms, 256 k-points): 5 s (bands at 53 k-points) and 6 s (bands at 150 k-points) on 4 vCPUs (AMD EPYC 9R45).", "r²SCAN+SOC single point with band energies (4 atoms, 196 k-points, with a search for the band edges over many further k-points): 7 s on 16 vCPUs (AMD EPYC).", "Together these used 3.3 vCPU-minutes."]}}